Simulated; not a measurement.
{"formula": "Tl3Ce2NpSe6", "space_group": "C2/m", "property": "band gap", "method": {"name": "HSE06, without phonons or spin–orbit coupling", "program": "dft", "known_error": "We have no test on such magnets, and in our tests on four magnetic dioxides of actinides HSE06 missed the measured gap by 0.3 eV on average."}, "notes": ["The least direct gap is taken within one spin.", "Spin–orbit coupling, which is left out, splits a partly filled f shell, and may change this gap markedly.", "Coordinates of k are in the reciprocal axes of the conventional cell.", "The remaining notes are on the crystal's structure and ground state.", "r²SCAN leaves the 4f electron of trivalent Ce at the Fermi level, which can make an insulator a metal. A partly filled 4f shell has several states in r²SCAN, and a calculation can end in one that is up to 0.1 eV per atom above the lowest.", "A partly filled 5f shell has several states in r²SCAN, and a calculation can end in one that is up to 0.1 eV per atom above the lowest, with another gap and another ranking of the magnetic orders.", "The ground state's moments on neptunium are the spins alone, without the orbital moments that spin–orbit coupling brings. The real moments on neptunium, and their order, may be quite different, or they may vanish.", "r²SCAN puts the filled 5f levels of neptunium too high and the empty ones too low, so the real gap may be much wider than r²SCAN's.", "r²SCAN+rVV10 can choose the wrong magnetic order, or give one to a crystal that really has none."], "caution": "The crystal's structure or ground state is in some doubt; see the notes after the results.", "structure": {"cell": {"a": 7.47, "b": 12.939, "c": 8.018, "beta": 108.1}, "sites": [["Tl", "2a", 0, 0, 0], ["Tl", "4g", 0, 0.3329, 0], ["Ce", "4h", 0, 0.1666, 0.5], ["Np", "2d", 0, 0.5, 0.5], ["Se", "4i", 0.2413, 0, 0.7126], ["Se", "8j", 0.2354, 0.3352, 0.7114]], "relaxed_in": "r²SCAN+rVV10", "starting_structure": "a calculated one from the Alexandria database"}, "values": {"band_gap_eV": 2.01, "gap_type": "between opposite spins", "valence_top_at": "zone-boundary point k = (0, 0, 0.5)", "conduction_bottom_at": "zone-boundary point k = (0.5, 0.5, −0.5)", "least_direct_gap_eV": 2.49, "least_direct_gap_at": "zone-boundary point k = (0, 0, 0.5)", "band_gap_with_spin_orbit_eV": null}, "ground_state": {"method": "r²SCAN+rVV10", "program": "dft", "energy_above_hull_meV_per_atom": 0, "band_gap_eV": 0.88, "band_gap_with_spin_orbit_eV": 0.78, "magnetic_order": "ferromagnetic", "kind_of_order_is_decided_in_this_method": false}, "notes_on_the_results": {"notes": ["The valence top is in the minority spin, and the conduction bottom in the other.", "HSE06 with spin–orbit coupling isn't set up here for magnets. The change that the coupling makes in r²SCAN+rVV10 would leave a gap of 1.90 eV, but what it does to this partly filled shell there needn't hold in HSE06.", "The remaining notes are on the crystal's structure and ground state.", "The magnetic order is undecided, since the lowest states are too close to rank with confidence."]}, "run_times": {"this_property": ["HSE06 single point with band energies, 2 runs (12 atoms, 3×3×3 k-mesh, bands at 7 k-points, spin-polarised): 4.6 to 17 min each on 16 vCPUs.", "PBEsol+U single point, 2 runs (12 atoms, 8 k-points, spin-polarised): 41 s to 3.4 min each on 4 vCPUs (Intel Xeon).", "PBEsol+U search for the lowest filling of the orbitals (12 atoms, 8 k-points, spin-polarised, light settings): 2.2 min on 4 vCPUs (Intel Xeon).", "Together these used 6.2 vCPU-hours."]}}